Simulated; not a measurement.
{"step": "HN(CH3)2* → N(CH3)2* + H*", "face": "IrSi(011)", "about": "Part of a network of reactions for the thermal atomic layer deposition of IrSi on itself. The slab was cut from the crystal at rev-vdW-DF2's lattice (a = 5.556, b = 3.295, c = 6.265 Å), and is 7.4 Å thick, with its lowest 50% of atoms held and Si outermost. In rev-vdW-DF2 it had the lowest surface energy, by only 1 to 3%, of 38 endings of 9 low-index faces that aren't polar, each in its smallest cell, at chemical potentials midway between those of the film's equilibria with its two neighbouring solids. In rev-vdW-DF2's tests of this slab with Cl, CO and an adatom, a finer k-mesh than the energies' moved an energy of adsorption by up to 0.03 eV (1.6%), and more held layers by 0.07 eV (4.1%), where the percentages are of those energies' mean size.", "method": "Plane-wave PAW DFT in our DFT code. rev-vdW-DF2 made the structures and vibrations, from starts that learned potentials proposed, and r²SCAN+rVV10, optB88-vdW and RPBE are single points on those structures. optB88-vdW is close kin to rev-vdW-DF2, so their agreement shows little, and RPBE has no dispersion, so it binds large fragments too weakly. A star marks what is adsorbed. Each fragment is alone in its cell on a clean face, where a film that grows is crowded and rough. Energies are electronic, with no zero-point energy unless they say so. The slab is Ir48Si48, with its lowest 48 atoms held, in a cell of 1.57 nm² by 25 Å, with a dipole correction. Its k-mesh is 2×2 shifted for structures and 2×2 shifted for energies, which are extrapolated from a Gaussian smearing of 0.2 eV. Each energy had a search for lower electronic states. rev-vdW-DF2's also tested for a magnet, and the other methods have spin only where it found one. Wavenumbers are with the slab held still, so by the reduced mass the stretch of a bond to one of its atoms is too low, by up to about half where that atom is much the lighter. Reactants and products are each at their lowest found, and apart, from runs that aren't among those timed here. Free molecules and solids were relaxed in rev-vdW-DF2 too, in cells and meshes of their own, and each method has one cutoff for them and the slab. Atoms count as bonded within 1.22 times the sum of their covalent radii plus 0.1 Å, and hollows of different stacking aren't told apart.", "search": "The learned potential PET-MAD began 18 scans and 40 guesses with the bonds half made, and refined the lowest, which it also tried at 24 other places. Another learned potential climbed from 32 copies of the lowest tops. DFT tried 2 of the lowest paths, and a lower one may exist. Moves between sites and conformers are taken to be faster than the step. One calculator jumped between all these structures, which is the likely cause of any warning on its trajectory's energy.", "known_errors": ["Against 15 barriers of small molecules on Ru, Rh, Ir and NiAl, derived from measurements (three are those of functionals that match molecular beams, one of them RPBE), the mean absolute error was 0.41 eV (46% of the mean size) in rev-vdW-DF2, 0.50 (55%) in r²SCAN+rVV10, 0.35 (39%) in optB88-vdW and 0.16 (18%) in RPBE. On average rev-vdW-DF2 put the 7 from the gas 0.56 eV (77%) too low, the 5 splittings on the surface 0.29 eV (31%) too low and the 3 recombinations 0.28 eV (22%) too high. In rev-vdW-DF2, 29 differences between them of over 0.2 eV (0.87 on average) were 58% off, and 86% had the right sign. So rev-vdW-DF2 missed our pass mark (0.2 eV and 25%, with differences under 50% off and 85% right in sign). RPBE met it. Trends between faces are barely tested. No measured case had a halogen, a precursor or a large ligand, or was on Mo or a silicide.", "A random 162 steps were searched again on PET-MAD alone, about three times as hard and from another seed. In rev-vdW-DF2 its top was over 0.1 eV lower (about 14% of a typical barrier) in 24, and that much higher in 11. Only 10 of the lower ones were converged saddles that lead to the products, and those were at most 0.5 eV lower.", "As a test of the program alone, VASP made r²SCAN+rVV10 single points on the same structures for 1099 steps of smaller fragments without spin. Its barriers differed from our DFT code's by a mean 0.004 eV (0.6% of their mean size), and by at most 0.03."], "outcome": "The top is a saddle that was converged on DFT's forces, with a negative curvature along its mode. DFT relaxations from its two sides gave the structures before and after it. Those could stop at 0.05 eV/Å, so either may be a shelf and no true minimum.", "top_above_the_reactants_eV": {"rev-vdW-DF2": 0.75, "r²SCAN+rVV10": 0.82, "optB88-vdW": 0.79, "RPBE": 0.81, "range": "0.07 eV, 9% of their mean size (0.07 eV without RPBE)"}, "top_above_the_free_molecule_eV": {"rev-vdW-DF2": -0.96, "r²SCAN+rVV10": -1.16, "optB88-vdW": -0.91, "RPBE": -0.09, "range": "1.07 eV, 137% of their mean size (0.25 eV without RPBE)", "signs": "agree"}, "reaction_energy_eV": {"rev-vdW-DF2": 0.21, "r²SCAN+rVV10": 0.17, "optB88-vdW": 0.21, "RPBE": 0.18, "range": "0.04 eV, 21% of their mean size (0.04 eV without RPBE)", "signs": "agree"}, "rates": {"about": "By transition-state theory, at kT/h over the highest in free energy of the top and the two sides, with no tunnelling, diffusion or count of equivalent paths. Where two fragments meet, a constant is per site, and is to be multiplied by both coverages. The adsorbate's atoms vibrate harmonically on a rigid slab, with imaginary modes and those under 50 cm⁻¹ raised to that, which understates the entropy of what is loosely bound.", "°C": [200, 300, 400], "forward": {"rev-vdW-DF2_zero_point_change_to_the_top_eV": -0.23, "rev-vdW-DF2_prefactor_over_the_top_at_300_°C_per_s": "4.4e+12", "log10_rate_constant_per_s": {"rev-vdW-DF2": [6.9, 8.0, 8.8], "r²SCAN+rVV10": [6.2, 7.4, 8.3], "optB88-vdW": [6.6, 7.7, 8.5], "RPBE": [6.3, 7.5, 8.3], "range": [0.7, 0.6, 0.5], "range_without_RPBE": [0.7, 0.6, 0.5]}}, "backward": {"rev-vdW-DF2_zero_point_change_to_the_top_eV": -0.03, "rev-vdW-DF2_prefactor_over_the_top_at_300_°C_per_s": "1.2e+12", "log10_rate_constant_per_s": {"rev-vdW-DF2": [6.6, 7.5, 8.2], "r²SCAN+rVV10": [5.5, 6.7, 7.5], "optB88-vdW": [6.2, 7.2, 8.0], "RPBE": [5.7, 6.8, 7.6], "range": [1.1, 0.8, 0.7], "range_without_RPBE": [1.1, 0.8, 0.7]}}, "from_the_gas": {"about": "Of an ideal gas that is trapped at every collision, and then either leaves or takes this step, on 15 sites a nm².", "collisions_per_site_and_s_at_10_Pa": [12000.0, 11000.0, 10000.0], "log10_chance_per_collision": {"rev-vdW-DF2": [0.0, 0.0, 0.0], "r²SCAN+rVV10": [0.0, 0.0, 0.0], "optB88-vdW": [0.0, 0.0, 0.0], "RPBE": [-2.3, -2.5, -2.7], "range": [2.3, 2.5, 2.7], "range_without_RPBE": [0.0, 0.0, 0.0]}}}, "in_rev-vdW-DF2": {"apart": {"HN(CH3)2*": "N to 1 Si", "N(CH3)2*": "N to 1 Si", "H*": "H to 1 Ir"}, "along_the_path": {"before": {"eV_against_the_top_on_the_structures_mesh": -0.75, "parting_N5–H6_Å": 1.03, "bonded": "N to 1 Si"}, "top": {"eV_against_the_top_on_the_structures_mesh": 0.0, "parting_N5–H6_Å": 1.47, "bonded": "N to 1 Si; H to 1 Ir"}, "after": {"eV_against_the_top_on_the_structures_mesh": -0.58, "parting_N5–H6_Å": 2.77, "bonded": "N to 1 Si; H to 1 Ir"}}, "at_the_top": {"bonds_to_the_slab_Å": {"N5–Si(s)": [1.85], "H6–Ir(s)": [1.82]}, "own_bonds_Å": {"C1–N5": 1.46, "N5–C7": 1.46}, "bader_charge_e": -0.35, "bader_charges_e": {"C1": 0.31, "N5": -1.27, "C7": 0.32}, "work_function_eV": {"clean": 4.95, "with_it": 4.41}, "d_band_centre_of_the_bonded_atoms_when_clean_eV": -2.08, "largest_move_of_a_slab_atom_Å": 0.16, "wavenumbers_cm-1": "1075i 84 98 108 193 202 259 272 362 511 900 923 1032 1081 1106 1153 1216 1221 1383 1410 1417 1430 1433 1450 2904 2909 2965 2972 2991 3000", "structure_Å": "C1 0.00 0.00 2.48; H2 0.58 -0.59 1.76; H3 -0.81 -0.64 2.88; H4 0.66 0.30 3.31; N5 -0.54 1.19 1.83; H6 0.46 1.82 0.96; C7 -1.16 2.14 2.76; H8 -0.44 2.41 3.55; H9 -2.06 1.71 3.22; H10 -1.45 3.05 2.21; Si(s) -1.25 1.05 0.13; Ir(s) 0.71 2.26 -0.80"}}, "notes": ["No barrier was sought between the gas and its adsorbed state."], "run_times": ["a search for a fragment's poses with the learned potential PET-MAD (106 atoms): 405 s on 16 vCPUs (AMD EPYC).", "a search for a step's saddles with the learned potential PET-MAD (106 atoms): 1,543 s on 16 vCPUs (Intel Xeon).", "rev-vdW-DF2 search for a saddle and its ends in our DFT code, with the learned potential PET-MAD choosing the steps (106 atoms): 1,024 s on 16 vCPUs (AMD EPYC).", "rev-vdW-DF2 relaxation of a slab in our DFT code (96 atoms): 55 s on 16 vCPUs (AMD EPYC).", "rev-vdW-DF2 single point on a slab in our DFT code, with a search for lower electronic states, 3 runs (96 to 106 atoms): 29 to 272 s each on 16 vCPUs (AMD EPYC).", "r²SCAN+rVV10 single point on a slab in our DFT code, with a search for lower electronic states, 2 runs (96 to 106 atoms): 116 to 152 s each on 16 vCPUs (AMD EPYC).", "optB88-vdW single point on a slab in our DFT code, with a search for lower electronic states, 2 runs (96 to 106 atoms): 31 to 66 s each on 16 vCPUs (AMD EPYC, Intel Xeon).", "RPBE single point on a slab in our DFT code, with a search for lower electronic states, 2 runs (96 to 106 atoms): 21 to 72 s each on 16 vCPUs (AMD EPYC, Intel Xeon).", "searches for saddles and their ends with a learned potential, and not DFT (106 atoms): 17 s on one shared H100.", "rev-vdW-DF2 force constants of an adsorbate by finite differences in our DFT code, 2 runs (106 atoms): 967 to 1,157 s each on 16 vCPUs (Intel Xeon)."]}